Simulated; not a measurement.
{"formula": "EuIr4B4", "space_group": "P4_2/n", "property": "magnetic ground state among collinear orders", "method": {"name": "r²SCAN", "program": "dft", "known_error": "On compounds whose moments are Eu's in our tests, it told rightly whether a magnet has a net moment or is an antiferromagnet in 40 of 65, gave a net moment to 25 of the 51 antiferromagnets, and gave moments to all 6 that have no magnetic order. Its competing phases and elements may have used one too. Put on one zero, their energies agreed within 0.13 meV per atom in nine of ten, but about one magnetic run in fifty ended in another state."}, "notes": ["The moments are spins alone, and a site's is that within a sphere whose radius is about 0.4 of its atom's shortest bond.", "The values with spin–orbit coupling rest on a further run, with no atom moved and the spins started along c. All the others leave it out.", "r²SCAN puts Eu's filled 4f levels too high, which narrows the gap of a compound of divalent Eu or closes it, and its volume can be 5% too small. It also binds trivalent Eu too weakly, by about 0.6 eV for each Eu atom beyond its usual error, in our test against measurement.", "r²SCAN can choose the wrong magnetic order in a metal."], "caution": "Some of these results are doubtful; see the notes after them.", "values": {"magnetic_order": "antiferromagnetic", "kind_of_order_is_decided_in_this_method": false, "net_moment_μB_per_formula_unit": 0.0, "site_moments_μB": {"Eu": [6.62, -6.62]}, "with_spin_orbit": {"sizes_of_spin_moments_μB": {"Eu": 6.58}}, "without_it_on_the_same_k_points": {"sizes_of_spin_moments_μB": {"Eu": 6.62}}, "list_of_orders": [{"order": "the ground state's order (spins opposed in none of the Eu–Eu pairs at 3.95 Å and half at 5.77 Å)", "energy_meV_per_magnetic_atom": -0.4}, {"order": "parallel spins", "energy_meV_per_magnetic_atom": 0}, {"order": "spins opposed in none of the Eu–Eu pairs at 3.95 Å and all at 5.77 Å", "energy_meV_per_magnetic_atom": 0.2}, {"order": "spins opposed in all of the Eu–Eu pairs at 3.95 Å and half at 5.77 Å", "energy_meV_per_magnetic_atom": 1.5}]}, "structure": {"origin_choice": 2, "cell": {"a": 7.662, "c": 3.953}, "sites": [["Eu", "2a", 0.25, 0.25, 0.25], ["Ir", "8g", 0.0933, 0.6397, 0.1432], ["B", "8g", 0.0281, 0.9073, 0.143]], "relaxed_in": "r²SCAN", "starting_structure": "a measured one from the Crystallography Open Database"}, "ground_state": {"method": "r²SCAN", "program": "dft", "energy_above_hull_meV_per_atom": 0}, "notes_on_the_results": {"notes": ["By their coarse meshes of k-points, the list's energies can be several meV off.", "The magnetic order is undecided, since the lowest states are too close to rank with confidence. One of them has a net moment of 6.5 μB per formula unit, and the values are for another. Spins are parallel out to 3.95 Å, and opposed in half of the Eu–Eu pairs at 5.77 Å and in all at 7.66 Å. The spins form alternating (110) layers, 5.4 Å apart.", "This is the lowest state found from six collinear starts. The list's distances and energies, per Eu, are from rougher runs with fewer k-points, on the structure relaxed from parallel spins. With the full k-points, and relaxed only where that promised a gain, this state lies 1.8 meV per Eu below parallel spins. Relaxing this order promised next to no gain, so its structure is the one to which the parallel start relaxed."]}}